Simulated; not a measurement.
{"material": "PbHfO₃/SrSnO₃ on LaScO₃(001)", "family": "junctions of perovskite oxides", "design": {"substrate": "LaScO3", "face": "001", "first": "PbHfO3", "second": "SrSnO3"}, "junction": "PbHfO₃/SrSnO₃ on LaScO₃(001)", "structure": "perovskite", "substrate": "LaScO₃", "face": "(001)", "method": {"program": "dft", "version": "0.2.0 for most permittivities and relaxations of superlattices", "settings": "PAW at 520 eV. Each layer is relaxed in r²SCAN as a strained bulk crystal. Its band edges are those of a dielectric-dependent hybrid, which is PBE0 with its share of exact exchange set once to the inverse of the layer's electronic permittivity in r²SCAN. r²SCAN adds the shifts from a finer k-mesh and from spin–orbit coupling. The potentials at the atoms of an r²SCAN superlattice line up the two layers, whose middles are held while the interfaces relax, and the barriers are the mean of its two interfaces'."}, "check_against_measurements": {"summary": "The barrier for holes was compared with five measured junctions (Schafranek et al., 2011; Treske et al., 2015; Baniecki et al., 2017; Kim et al., 2019; Hoffmann et al., 2026), which are too few for a verdict. Two of the five are photoemission values that their authors think 0.3 and 0.4 eV too small, and two more junctions were left out since laboratories disagree. Its mean error was 0.58 eV in a value, more than the measured values' mean size of 0.34 eV, and 0.43 eV in a change between two junctions, which beats predicting no change (0.73 eV) only through one of the five. Two barriers calculated as 1.1 eV were measured as 0.16 and 0.30 eV, and one calculated as −0.54 eV as 0.15 eV. HSE06, which hadn't been chosen beforehand, did better on the same five, with 0.37 eV in a value and 0.16 eV in a change. The barrier for electrons did worse than predicting no change, with a mean error of 1.2 eV on six junctions, whose values were derived from valence offsets and gaps, or from tunnelling fits that their authors call underestimates (Kim et al., 2017 and 2019; Cho et al., 2021). Alloys and the gaps are unchecked.", "properties": {"barrier for holes": {"bar": "missed, with too few cases, an error in a change of 0.43 eV, against a bar of 0.35 and 0.73 for predicting no change, and an error in a value of 0.58 eV, against a bar of 0.17", "least_change_taken_as_resolved": "0.75 eV"}}, "failed": {"barrier for electrons": "an error in a change of 0.83 eV, against a bar of 0.13 and 0.27 for predicting no change"}}, "warnings": "An alloy is one small ordered cell, the interfaces are undoped, and the atoms don't vibrate. Whether a layer could be grown, or would relax its strain, separate or take another structure, is untested. Each bulk layer keeps a centre of inversion, so a ferroelectric is calculated unpolarised. The superlattice's free planes can polarise. In five junctions with a titanate, barring their moves in the plane changed the r²SCAN line-up by up to 0.05 eV. Relaxed in the DFT code's r²SCAN, eleven alloys' lattice constants lay from 0.1% below to 0.8% above the interpolated ones, so an alloy's strains can be out by that much. Two B cations in equal amounts are in rock-salt order, whose gap may be far from a random alloy's. The layers share an AO plane at one interface and a BO₂ plane at the other, and the barriers are the mean of the two. Those planes leave no charge even where the cations' valences differ, so any electron gas is left out.", "definitions": "The barrier for electrons is the second layer's conduction edge less the first's, and that for holes is the first's valence edge less the second's. Of the four methods, the last is the result, and the only one that the check against measurements speaks of. The substrate only sets the lattice in the plane. Strain is positive under tension, against a lattice that in an alloy is interpolated linearly between calculated ones.", "barriers_from_the_first_layer_into_the_second_eV": {"r²SCAN": {"electrons": -1.186, "holes": 0.658}, "HSE06": {"electrons": -1.222, "holes": 1.039}, "dielectric-dependent hybrid": {"electrons": -1.029, "holes": 1.427}, "that hybrid with spin–orbit coupling": {"electrons": -0.648, "holes": 1.421}}, "calculated_alignment": "staggered (type II)", "layers": [{"material": "PbHfO₃", "is_an_ordered_model_of_an_alloy": false, "strains_along_the_cell_vectors_in_the_plane_percent": [-1.39, -1.39], "principal_strains_in_the_plane_percent": [-1.39, -1.39], "strain_along_the_growth_percent": 1.2, "mean_bonds_A": {"Hf–O": 2.081}, "mean_B_O_B_angles_degrees": {"in the plane": 157.1, "across the plane": 161.7}, "electronic_permittivity_r2scan": 5.78, "share_of_exact_exchange": 0.173, "orbitals_of_the_edges_r2scan": {"valence": {"O 2p": 0.757, "Pb 6s": 0.234}, "conduction": {"O 2s": 0.152, "O 2p": 0.084, "Hf 5s": 0.01, "Hf 6s": 0.007, "Hf 5d": 0.049, "Pb 6p": 0.696}}, "gap_eV": {"r²SCAN": 3.135, "HSE06": 3.699, "dielectric-dependent hybrid": 3.852, "that hybrid with spin–orbit coupling": 3.482}, "structure_before_relaxing_A": {"symbols": ["O", "O", "O", "O", "O", "O", "O", "O", "O", "O", "O", "O", "Hf", "Hf", "Hf", "Hf", "Pb", "Pb", "Pb", "Pb"], "cell": [[5.733, 0.0, 0.0], [0.0, 5.733, 0.0], [0.0, 0.0, 8.291504]], "positions": [[1.289925, 1.576575, -0.207294], [4.156425, 1.289925, 0.207294], [1.576575, 4.443075, -0.207294], [4.443075, 4.156425, 0.207294], [0.286642, 0.0, 2.072876], [2.579858, 2.8665, 2.072876], [1.289925, 1.576575, 4.353046], [4.156425, 1.289925, 3.938458], [1.576575, 4.443075, 4.353046], [4.443075, 4.156425, 3.938458], [-0.286642, 0.0, 6.218628], [3.153142, 2.8665, 6.218628], [0.0, 0.0, 0.0], [2.8665, 2.8665, 0.0], [0.0, 0.0, 4.145752], [2.8665, 2.8665, 4.145752], [2.8665, 0.0, 2.072876], [0.0, 2.8665, 2.072876], [2.8665, 0.0, 6.218628], [0.0, 2.8665, 6.218628]]}, "structure_after_relaxing_A": {"symbols": ["O", "O", "O", "O", "O", "O", "O", "O", "O", "O", "O", "O", "Hf", "Hf", "Hf", "Hf", "Pb", "Pb", "Pb", "Pb"], "cell": [[5.733, 0.0, 0.0], [0.0, 5.733, 0.0], [0.0, 0.0, 8.320726]], "positions": [[1.195485, 1.669714, 8.083971], [4.061985, 1.196786, 0.236755], [1.671015, 4.536214, 8.083971], [4.537515, 4.063286, 0.236755], [0.331633, 0.040882, 2.080182], [2.534867, 2.907382, 2.080182], [1.195485, 1.669714, 4.397118], [4.061985, 1.196786, 3.923608], [1.671015, 4.536214, 4.397118], [4.537515, 4.063286, 3.923608], [5.401367, -0.040882, 6.240545], [3.198133, 2.825618, 6.240545], [0.0, -0.0, 0.0], [2.8665, 2.8665, 0.0], [0.0, -0.0, 4.160363], [2.8665, 2.8665, 4.160363], [2.864388, -0.083487, 2.080182], [0.002112, 2.783013, 2.080182], [2.868612, 0.083487, 6.240545], [-0.002112, 2.949987, 6.240545]]}}, {"material": "SrSnO₃", "is_an_ordered_model_of_an_alloy": false, "strains_along_the_cell_vectors_in_the_plane_percent": [0.17, 0.17], "principal_strains_in_the_plane_percent": [0.17, 0.17], "strain_along_the_growth_percent": -0.19, "mean_bonds_A": {"Sn–O": 2.062}, "mean_B_O_B_angles_degrees": {"in the plane": 158.4, "across the plane": 157.8}, "electronic_permittivity_r2scan": 3.99, "share_of_exact_exchange": 0.251, "orbitals_of_the_edges_r2scan": {"valence": {"O 2p": 0.992, "Sr 4p": 0.006}, "conduction": {"O 2s": 0.235, "O 2p": 0.21, "Sn 5s": 0.455, "Sr 4s": 0.007, "Sr 5s": 0.092}}, "gap_eV": {"r²SCAN": 2.607, "HSE06": 3.516, "dielectric-dependent hybrid": 4.25, "that hybrid with spin–orbit coupling": 4.255}, "structure_before_relaxing_A": {"symbols": ["O", "O", "O", "O", "O", "O", "O", "O", "O", "O", "O", "O", "Sn", "Sn", "Sn", "Sn", "Sr", "Sr", "Sr", "Sr"], "cell": [[5.733, 0.0, 0.0], [0.0, 5.733, 0.0], [0.0, 0.0, 8.085526]], "positions": [[1.289925, 1.576575, -0.202127], [4.156425, 1.289925, 0.202127], [1.576575, 4.443075, -0.202127], [4.443075, 4.156425, 0.202127], [0.286666, 0.0, 2.021382], [2.579834, 2.8665, 2.021382], [1.289925, 1.576575, 4.24489], [4.156425, 1.289925, 3.840636], [1.576575, 4.443075, 4.24489], [4.443075, 4.156425, 3.840636], [-0.286666, 0.0, 6.064145], [3.153166, 2.8665, 6.064145], [0.0, 0.0, 0.0], [2.8665, 2.8665, 0.0], [0.0, 0.0, 4.042763], [2.8665, 2.8665, 4.042763], [2.8665, 0.0, 2.021382], [0.0, 2.8665, 2.021382], [2.8665, 0.0, 6.064145], [0.0, 2.8665, 6.064145]]}, "structure_after_relaxing_A": {"symbols": ["O", "O", "O", "O", "O", "O", "O", "O", "O", "O", "O", "O", "Sn", "Sn", "Sn", "Sn", "Sr", "Sr", "Sr", "Sr"], "cell": [[5.733, 0.0, 0.0], [0.0, 5.733, 0.0], [0.0, 0.0, 8.078538]], "positions": [[1.250129, 1.614513, 7.791094], [4.116629, 1.251987, 0.287444], [1.616371, 4.481013, 7.791094], [4.482871, 4.118487, 0.287444], [0.388344, 0.077571, 2.019635], [2.478156, 2.944071, 2.019635], [1.250129, 1.614513, 4.326713], [4.116629, 1.251987, 3.751825], [1.616371, 4.481013, 4.326713], [4.482871, 4.118487, 3.751825], [5.344656, -0.077571, 6.058904], [3.254844, 2.788929, 6.058904], [0.0, -0.0, 0.0], [2.8665, 2.8665, 0.0], [0.0, -0.0, 4.039269], [2.8665, 2.8665, 4.039269], [2.897779, -0.151206, 2.019635], [-0.031279, 2.715294, 2.019635], [2.835221, 0.151206, 6.058904], [0.031279, 3.017706, 6.058904]]}}], "superlattice": {"thicknesses_A": {"PbHfO₃": 22.9, "SrSnO₃": 26.3}, "atoms_held": [1, 3, 6, 8, 11, 14, 17, 20, 23, 26, 29, 31, 34, 36, 39, 42, 45, 48, 51, 53, 56, 59, 63, 66, 70, 73, 76, 79, 82, 85, 89, 92, 95, 98, 102, 105, 108, 111, 115, 118], "structure_before_relaxing_A": {"symbols": ["O", "O", "O", "O", "O", "O", "O", "O", "O", "O", "O", "O", "O", "O", "O", "O", "O", "O", "O", "O", "O", "O", "O", "O", "O", "O", "O", "O", "O", "O", "O", "O", "O", "Hf", "Hf", "Hf", "Hf", "Hf", "Hf", "Hf", "Hf", "Hf", "Hf", "Hf", "Pb", "Pb", "Pb", "Pb", "Pb", "Pb", "Pb", "Pb", "Pb", "Pb", "Pb", "O", "O", "O", "O", "O", "O", "O", "O", "O", "O", "O", "O", "O", "O", "O", "O", "O", "O", "O", "O", "O", "O", "O", "O", "O", "O", "O", "O", "O", "O", "O", "O", "O", "O", "O", "O", "O", "O", "O", "Sn", "Sn", "Sn", "Sn", "Sn", "Sn", "Sn", "Sn", "Sn", "Sn", "Sn", "Sn", "Sn", "Sr", "Sr", "Sr", "Sr", "Sr", "Sr", "Sr", "Sr", "Sr", "Sr", "Sr", "Sr", "Sr"], "cell": [[5.733, 0.0, 0.0], [0.0, 5.733, 0.0], [0.0, 0.0, 49.137245]], "positions": [[1.195485, 1.669714, 48.90049], [1.195485, 1.669714, 8.083971], [1.195485, 1.669714, 16.404697], [4.061985, 1.196786, 8.557481], [4.061985, 1.196786, 16.878207], [1.671015, 4.536214, 48.90049], [1.671015, 4.536214, 8.083971], [1.671015, 4.536214, 16.404697], [4.537515, 4.063286, 8.557481], [4.537515, 4.063286, 16.878207], [0.331633, 0.040882, 2.080182], [0.331633, 0.040882, 10.400908], [0.331633, 0.040882, 18.721634], [2.534867, 2.907382, 2.080182], [2.534867, 2.907382, 10.400908], [2.534867, 2.907382, 18.721634], [1.195485, 1.669714, 4.397118], [1.195485, 1.669714, 12.717844], [1.195485, 1.669714, 21.03857], [4.061985, 1.196786, 3.923608], [4.061985, 1.196786, 12.244334], [4.061985, 1.196786, 20.56506], [1.671015, 4.536214, 4.397118], [1.671015, 4.536214, 12.717844], [1.671015, 4.536214, 21.03857], [4.537515, 4.063286, 3.923608], [4.537515, 4.063286, 12.244334], [4.537515, 4.063286, 20.56506], [5.401367, 5.692118, 6.240545], [5.401367, 5.692118, 14.561271], [3.198133, 2.825618, 6.240545], [3.198133, 2.825618, 14.561271], [3.198133, 2.825618, 22.881997], [-0.0, -0.0, -0.0], [-0.0, -0.0, 8.320726], [-0.0, -0.0, 16.641452], [2.8665, 2.8665, 8.320726], [2.8665, 2.8665, 16.641452], [-0.0, -0.0, 4.160363], [-0.0, -0.0, 12.481089], [-0.0, -0.0, 20.801815], [2.8665, 2.8665, 4.160363], [2.8665, 2.8665, 12.481089], [2.8665, 2.8665, 20.801815], [2.864388, 5.649513, 2.080182], [2.864388, 5.649513, 10.400908], [2.864388, 5.649513, 18.721634], [0.002112, 2.783013, 2.080182], [0.002112, 2.783013, 10.400908], [0.002112, 2.783013, 18.721634], [2.868612, 0.083487, 6.240545], [2.868612, 0.083487, 14.561271], [5.730888, 2.949987, 6.240545], [5.730888, 2.949987, 14.561271], [5.730888, 2.949987, 22.881997], [1.250129, 1.614513, 24.614187], [1.250129, 1.614513, 32.692725], [1.250129, 1.614513, 40.771263], [4.116629, 1.251987, 25.189075], [4.116629, 1.251987, 33.267613], [4.116629, 1.251987, 41.346151], [4.116629, 1.251987, 0.287444], [1.616371, 4.481013, 24.614187], [1.616371, 4.481013, 32.692725], [1.616371, 4.481013, 40.771263], [4.482871, 4.118487, 25.189075], [4.482871, 4.118487, 33.267613], [4.482871, 4.118487, 41.346151], [4.482871, 4.118487, 0.287444], [0.388344, 0.077571, 26.921266], [0.388344, 0.077571, 34.999804], [0.388344, 0.077571, 43.078342], [2.478156, 2.944071, 26.921266], [2.478156, 2.944071, 34.999804], [2.478156, 2.944071, 43.078342], [1.250129, 1.614513, 29.228344], [1.250129, 1.614513, 37.306882], [1.250129, 1.614513, 45.38542], [4.116629, 1.251987, 28.653456], [4.116629, 1.251987, 36.731994], [4.116629, 1.251987, 44.810532], [1.616371, 4.481013, 29.228344], [1.616371, 4.481013, 37.306882], [1.616371, 4.481013, 45.38542], [4.482871, 4.118487, 28.653456], [4.482871, 4.118487, 36.731994], [4.482871, 4.118487, 44.810532], [5.344656, 5.655429, 22.881997], [5.344656, 5.655429, 30.960535], [5.344656, 5.655429, 39.039073], [5.344656, 5.655429, 47.117611], [3.254844, 2.788929, 30.960535], [3.254844, 2.788929, 39.039073], [3.254844, 2.788929, 47.117611], [-0.0, -0.0, 24.901631], [-0.0, -0.0, 32.980169], [-0.0, -0.0, 41.058707], [2.8665, 2.8665, 24.901631], [2.8665, 2.8665, 32.980169], [2.8665, 2.8665, 41.058707], [2.8665, 2.8665, -0.0], [-0.0, -0.0, 28.9409], [-0.0, -0.0, 37.019438], [-0.0, -0.0, 45.097976], [2.8665, 2.8665, 28.9409], [2.8665, 2.8665, 37.019438], [2.8665, 2.8665, 45.097976], [2.897779, 5.581794, 26.921266], [2.897779, 5.581794, 34.999804], [2.897779, 5.581794, 43.078342], [5.701721, 2.715294, 26.921266], [5.701721, 2.715294, 34.999804], [5.701721, 2.715294, 43.078342], [2.835221, 0.151206, 22.881997], [2.835221, 0.151206, 30.960535], [2.835221, 0.151206, 39.039073], [2.835221, 0.151206, 47.117611], [0.031279, 3.017706, 30.960535], [0.031279, 3.017706, 39.039073], [0.031279, 3.017706, 47.117611]]}, "structure_after_relaxing_A": {"symbols": ["O", "O", "O", "O", "O", "O", "O", "O", "O", "O", "O", "O", "O", "O", "O", "O", "O", "O", "O", "O", "O", "O", "O", "O", "O", "O", "O", "O", "O", "O", "O", "O", "O", "Hf", "Hf", "Hf", "Hf", "Hf", "Hf", "Hf", "Hf", "Hf", "Hf", "Hf", "Pb", "Pb", "Pb", "Pb", "Pb", "Pb", "Pb", "Pb", "Pb", "Pb", "Pb", "O", "O", "O", "O", "O", "O", "O", "O", "O", "O", "O", "O", "O", "O", "O", "O", "O", "O", "O", "O", "O", "O", "O", "O", "O", "O", "O", "O", "O", "O", "O", "O", "O", "O", "O", "O", "O", "O", "O", "Sn", "Sn", "Sn", "Sn", "Sn", "Sn", "Sn", "Sn", "Sn", "Sn", "Sn", "Sn", "Sn", "Sr", "Sr", "Sr", "Sr", "Sr", "Sr", "Sr", "Sr", "Sr", "Sr", "Sr", "Sr", "Sr"], "cell": [[5.733, 0.0, 0.0], [0.0, 5.733, 0.0], [0.0, 0.0, 49.137245]], "positions": [[1.287808, 1.591021, 48.862992], [1.195485, 1.669714, 8.083971], [1.200439, 1.664383, 16.396307], [4.061985, 1.196786, 8.557481], [4.065504, 1.198627, 16.875024], [1.592633, 4.446521, 48.861014], [1.671015, 4.536214, 8.083971], [1.663455, 4.526893, 16.409661], [4.537515, 4.063286, 8.557481], [4.540522, 4.060944, 16.882634], [0.280064, -0.07477, 2.090544], [0.331633, 0.040882, 10.400908], [0.319456, 0.060491, 18.724572], [2.571542, 2.80128, 2.075879], [2.534867, 2.907382, 10.400908], [2.538101, 2.836222, 18.722401], [1.209797, 1.655256, 4.398909], [1.195485, 1.669714, 12.717844], [1.23345, 1.633794, 21.077414], [4.044169, 1.178274, 3.944751], [4.061985, 1.196786, 12.244334], [4.050635, 1.18114, 20.59906], [1.651961, 4.517657, 4.405379], [1.671015, 4.536214, 12.717844], [1.673164, 4.532967, 21.046733], [4.550123, 4.047357, 3.947693], [4.537515, 4.063286, 12.244334], [4.537426, 4.062769, 20.547414], [5.391523, 5.676288, 6.245025], [5.401367, 5.692118, 14.561271], [3.201518, 2.806747, 6.238016], [3.198133, 2.825618, 14.561271], [3.202525, 2.803246, 22.865813], [0.015331, 0.026964, 0.011413], [0.0, 0.0, 8.320726], [0.003938, 0.00095, 16.643285], [2.8665, 2.8665, 8.320726], [2.865434, 2.873846, 16.641765], [0.004998, 0.024904, 4.168314], [0.0, 0.0, 12.481089], [0.003478, -0.005625, 20.807084], [2.8623, 2.890475, 4.161029], [2.8665, 2.8665, 12.481089], [2.868428, 2.887348, 20.797048], [2.897393, 5.84483, 2.070833], [2.864388, 5.649513, 10.400908], [2.881024, 5.730156, 18.742168], [-0.024801, 2.992261, 2.07356], [0.002112, 2.783013, 10.400908], [-0.002438, 2.794157, 18.707405], [2.873673, 0.117928, 6.244839], [2.868612, 0.083487, 14.561271], [5.730686, 2.983326, 6.242594], [5.730888, 2.949987, 14.561271], [5.771245, 2.922757, 22.877367], [1.256161, 1.606034, 24.616641], [1.250129, 1.614513, 32.692725], [1.250198, 1.613862, 40.769656], [4.114787, 1.247031, 25.177974], [4.116629, 1.251987, 33.267613], [4.116937, 1.250476, 41.345078], [4.086764, 1.233855, 0.223739], [1.638336, 4.497788, 24.635999], [1.616371, 4.481013, 32.692725], [1.617137, 4.480216, 40.769313], [4.470133, 4.127562, 25.216587], [4.482871, 4.118487, 33.267613], [4.484058, 4.117033, 41.34495], [4.493944, 4.091153, 0.230054], [0.385414, 0.083932, 26.916922], [0.388344, 0.077571, 34.999804], [0.390441, 0.075387, 43.074394], [2.477599, 2.929956, 26.918998], [2.478156, 2.944071, 34.999804], [2.478852, 2.943194, 43.076214], [1.249278, 1.613009, 29.228433], [1.250129, 1.614513, 37.306882], [1.255001, 1.608799, 45.380917], [4.116553, 1.24939, 28.655743], [4.116629, 1.251987, 36.731994], [4.116168, 1.246101, 44.809198], [1.618089, 4.480476, 29.222711], [1.616371, 4.481013, 37.306882], [1.617991, 4.476422, 45.382673], [4.484333, 4.114784, 28.651566], [4.482871, 4.118487, 36.731994], [4.487138, 4.111864, 44.809999], [5.384765, 5.705754, 22.866651], [5.345817, 5.652866, 30.95966], [5.344656, 5.655429, 39.039073], [5.380642, 5.668057, 47.110466], [3.253732, 2.789525, 30.959941], [3.254844, 2.788929, 39.039073], [3.255012, 2.793879, 47.113217], [-0.005782, -0.018471, 24.895543], [0.0, 0.0, 32.980169], [0.000569, -0.001052, 41.056463], [2.875043, 2.866979, 24.899779], [2.8665, 2.8665, 32.980169], [2.866949, 2.865497, 41.057766], [2.862758, 2.885077, 0.012195], [-7.9e-05, -0.002503, 28.938836], [0.0, 0.0, 37.019438], [0.001617, -0.004285, 45.090779], [2.866552, 2.864142, 28.939504], [2.8665, 2.8665, 37.019438], [2.869555, 2.862615, 45.096053], [2.895409, 5.581184, 26.922519], [2.897779, 5.581794, 34.999804], [2.898573, 5.579065, 43.075634], [5.702273, 2.706324, 26.923305], [5.701721, 2.715294, 34.999804], [5.70339, 2.713034, 43.074795], [2.842214, 0.142803, 22.875616], [2.83504, 0.150018, 30.959905], [2.835221, 0.151206, 39.039073], [2.850073, 0.144894, 47.106713], [0.030954, 3.016487, 30.96035], [0.031279, 3.017706, 39.039073], [0.036508, 3.012069, 47.104494]]}}, "run_times": ["r²SCAN relaxation of a strained layer in the DFT code, 4 runs (20 atoms): 33 to 68 s each on 16 vCPUs (AMD EPYC, Intel Xeon).", "r²SCAN bands and permittivity of a strained layer in the DFT code, 2 runs (20 atoms): 63 to 80 s each on 16 vCPUs (AMD EPYC).", "r²SCAN, HSE06, dielectric-dependent hybrid and spin–orbit levels of a strained layer in the DFT code, 2 runs (20 atoms): 98 to 136 s each on 16 vCPUs (AMD EPYC).", "r²SCAN relaxation of the superlattice (120 atoms): 244 s on 16 vCPUs (AMD EPYC)."]}